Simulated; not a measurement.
{"formula": "CuGaSe2", "space_group": "P3m1", "property": "relaxed structure and formation energy", "method": {"name": "r²SCAN", "program": "dft", "known_error": "On compounds other than oxides and halides in our tests, it missed measured formation enthalpies by 0.06 eV per atom and volumes by 1.6% on average. Its competing phases and elements may have used any of our builds. Put on one zero, their energies agreed within 0.13 meV per atom in nine of ten, but about one magnetic run in fifty ended in another state."}, "notes": ["A learned potential took the relaxation's first steps, and DFT finished it. No distortion of lower symmetry was looked for, except any that an order of spins or orbitals brings, so the crystal may be unstable against one.", "The hull is built from a list of measured and predicted phases of these elements, in the same method. Most of those were relaxed by a learned potential and then loosely by DFT, which in a few left the potential's cell as it was.", "In our tests the cohesive energies of 22 transition metals missed by 0.4 eV per atom on average, and a compound carries its elements' errors in proportion.", "A label such as Se1 counts that element's sites, in the structure's order.", "The formation energy is relative to fcc Cu, α-Ga and trigonal Se.", "r²SCAN puts Cu's and Ag's filled d levels too high, so such a compound's gap is typically 0.6 to 1.1 eV too narrow, and can close."], "caution": "Some of these results are doubtful; see the notes after them.", "values": {"formation_energy_eV_per_atom": -0.482, "energy_above_hull_meV_per_atom": 92, "cohesive_energy_eV_per_atom": 3.43, "band_gap_eV": 0.0, "states_at_fermi_level_per_eV_per_atom": 0.14, "unenhanced_sommerfeld_coefficient_mJ_per_K2_per_mol_of_atoms": 0.33, "density_g_per_cm3": 5.47, "volume_Å3_per_atom": 22.11, "magnetic_order": "none", "dimensions_of_bonding": 3, "is_polar": true, "nearest_neighbours_Å": {"Ga–Se": 2.34, "Cu–Se": 2.37}, "neighbours": {"Cu": "4 Se (3 at 2.37 and 1 at 2.46 Å) [CuSe₄ tetrahedron, angles 105 to 113°]", "Ga": "4 Se (1 at 2.34 and 3 at 2.53 Å) [GaSe₄ tetrahedron, angles 103 to 115°]", "Se1": "1 Cu at 2.46 Å and 3 Ga at 2.53 Å", "Se2": "1 Ga at 2.34 Å and 3 Cu at 2.37 Å"}, "shortest_distances_of_other_pairs_Å": {"Cu–Ga": 3.74, "Cu–Cu": 3.96, "Ga–Ga": 3.96}, "lowest_mixture_of_other_formulas": [{"formula": "Cu3Ga4Se8", "space_group": "P-4", "share_of_atoms": 0.938, "formation_energy_eV_per_atom": -0.569, "structure_is_by_analogy": true}, {"formula": "Cu", "share_of_atoms": 0.062}], "energy_above_that_mixture_meV_per_atom": 51}, "measured": ["Measured on CuGaSe2 (I-42d): band gap 1.68 eV (bulk).", "Measured on CuGaSe2 (chalcopyrite): band gap 1.7 eV (direct, approximate).", "Measured on CuGaSe2 (chalcopyrite, I-42d): band gap 1.68 eV.", "Measured on CuGaSe2 (I-42d): cohesive energy 3.456 eV per atom (mass spectrometry).", "Measured on CuGaSe2 (I-42d): cohesive energy 3.456 eV per atom (heat of atomization).", "Measured on CuGaSe2 (chalcopyrite, I-42d): density 5.56 g/cm³.", "Measured on CuGaSe2 (I-42d): formation enthalpy -316.6 kJ/mol.", "Measured on CuGaSe2 (I-42d): formation enthalpy -316.6 kJ/mol, or -0.8203 eV/atom.", "Measured on GaCuSe2 (I-42d): volume 21.76 Å³/atom (293 K, diffraction)."], "structure": {"cell": {"a": 3.965, "c": 6.497}, "sites": [["Cu", "1a", 0, 0, 0], ["Ga", "1b", "1/3", "2/3", 0.4552], ["Se", "1a", 0, 0, 0.621], ["Se", "1b", "1/3", "2/3", 0.0953]], "relaxed_in": "r²SCAN", "before_relaxation": {"source": "a calculated one from the Alexandria database", "space_group": "P3m1", "cell": {"a": 4.022, "c": 6.561}, "sites": [["Cu", "1a", 0, 0, 0], ["Ga", "1b", "1/3", "2/3", 0.4517], ["Se", "1a", 0, 0, 0.6174], ["Se", "1b", "1/3", "2/3", 0.0884]]}}, "notes_on_the_results": {"notes": ["The states at the Fermi level are averaged over about 0.1 eV. Its bands overlap so little that this average may be what gives it most of them, so they and the Sommerfeld coefficient are only rough.", "Through its 4 Se, Cu shares corners with 6 Cu (Cu–Se–Cu 113°) and 6 Ga. Through its 4 Se, Ga shares corners with 6 Cu and 6 Ga (Ga–Se–Ga 103°).", "The crystal lies 92 meV per atom above another structure of this formula, a measured one (COD 1563485) in space group I-42d. That structure has a formation energy of −0.575 eV per atom and 21.9 Å³ per atom, and is listed with 8 atoms in its primitive cell. On its own mesh of k-points, that structure's gap is 0.6 eV in r²SCAN (a full calculation, which looks between those k-points, may find it up to 1 eV narrower, or closed).", "No lower state came from starting with parallel spins.", "It has no gap, as the valence and conduction bands overlap, by at least 0.17 eV."]}, "run_times": {"relaxation_and_ground_state": ["The learned potential PET-MAD, first guess at the structure, which DFT may not use (4 atoms): 32 s on 4 vCPUs (Intel Xeon).", "r²SCAN single point, 4 runs (4 atoms): from 8 s (450 k-points, light settings) to 13 s (450 k-points, spin-polarised, light settings) on 4 vCPUs (AMD EPYC), summing to 41 s.", "r²SCAN relaxation (4 atoms, 450 k-points, 5 steps): 16 s on 4 vCPUs (AMD EPYC).", "r²SCAN relaxation (4 atoms, 2,890 k-points, 5 steps): 15 s on 16 vCPUs (AMD EPYC).", "r²SCAN single point with band energies, 2 runs (4 atoms, 600 k-points): 14 s (bands at 59 k-points) and 21 s (bands at 320 k-points) on 4 vCPUs (AMD EPYC).", "r²SCAN single point with band energies (4 atoms, 600 k-points, bands at 1,006 k-points): 12 s on 16 vCPUs (AMD EPYC).", "Together these used 15 vCPU-minutes."]}}